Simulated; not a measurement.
{"formula": "C7H10CoN2O11", "space_group": "P-1", "property": "relaxed structure and formation energy", "method": {"name": "r²SCAN+U+rVV10 (U = 2.3 eV on Co)", "program": "dft", "known_error": "On molecular and organic crystals with hydrogen in our tests, none with a Hubbard U, it put 14 formation energies 0.1 eV per atom below their measured enthalpies, and made volumes 5% too small, on average. Its competing phases and elements may have used any of our builds. Put on one zero, their energies agreed within 0.13 meV per atom in nine of ten, but about one magnetic run in fifty ended in another state."}, "notes": ["The hull is built from a list of measured and predicted phases of these elements, in the same method. Most of those were relaxed by a learned potential and then loosely by DFT, which in a few left the potential's cell as it was.", "The energies of the metals with a U, and of O₂, F₂ and Cl₂, each have a shift that is fitted to measured formation enthalpies.", "The formation energy leaves out zero-point energy, which matters with so much hydrogen.", "An organic compound can lie far above the hull and still keep, since its bonds change only over high barriers.", "The groups are judged by their atoms' distances, and leave out bonds to metals.", "A label such as N1 counts that element's sites, in the structure's order.", "The formation energy is relative to N₂ molecules, H₂ molecules, Co's fitted energy, graphite and O₂'s fitted energy.", "Our list of phases has no other structure of this formula, so none was compared.", "In our tests on oxides, the gap in r²SCAN with a U missed measured ones by 0.5 eV on average, and was about as often too wide as too narrow.", "r²SCAN+U+rVV10 can choose the wrong magnetic order, or give one to a crystal that really has none."], "caution": "Some of these results are doubtful; see the notes after them.", "values": {"formation_energy_eV_per_atom": -0.678, "energy_above_hull_meV_per_atom": 335, "band_gap_eV": 1.73, "gap_is_direct": true, "least_direct_gap_eV": 1.73, "density_g_per_cm3": 2.11, "volume_Å3_per_atom": 9.05, "magnetic_order": "ferromagnetic", "kind_of_order_is_decided_in_this_method": false, "net_moment_μB_per_formula_unit": 3.0, "covalent_groups_of_non_metals_per_formula_unit": {"C7H2N2O7": 1, "H2O": 4}, "dimensions_of_bonding": 1, "is_polar": false, "nearest_neighbours_Å": {"H–O": 0.97, "H–C": 1.08, "N–O": 1.22, "C–O": 1.26, "C–C": 1.37, "Co–O": 2.03}, "neighbours": {"N1 and N2": "2 O at 1.22 to 1.24 Å (122 to 123° apart) and 1 C at 1.42 to 1.45 Å", "H1, H3, H5, H6, H7, H9 and H10": "1 O at 0.97 to 0.98 Å, facing 1 O at 1.78 to 1.95 Å (O–H···O 132 to 175°)", "H2": "1 O at 0.97 Å, facing 1 O at 2.17 Å (O–H···O 155°)", "H4 and H8": "1 C at 1.08 Å", "Co1": "6 O (4 at 2.03 and 2 at 2.11 Å) [CoO₆ octahedron, angles 87 to 93°]", "Co2": "6 O (2 at 2.06, 2 at 2.11 and 2 at 2.13 Å) [CoO₆ octahedron, angles 85 to 95°]", "C1 and C6": "2 C at 1.38 to 1.44 Å and 1 N at 1.42 to 1.45 Å", "C2": "1 O at 1.27 Å and 2 C at 1.44 Å", "C3 and C7": "1 H at 1.08 Å and 2 C at 1.37 to 1.40 Å (C–C–C 118 to 120°)", "C4": "3 C (1 at 1.37, 1 at 1.44 and 1 at 1.50 Å)", "C5": "2 O at 1.26 Å (124° apart) and 1 C at 1.50 Å", "O1, O4, O8 and O9": "1 N at 1.22 to 1.24 Å", "O2, O3 and O10": "1 C at 1.26 to 1.27 Å and 1 Co at 2.03 to 2.13 Å (C–O–Co 121 to 127°)", "O5": "2 H at 0.97 and 0.98 Å (107° apart)", "O6, O7 and O11": "2 H at 0.97 to 0.98 Å (106 to 111° apart) and 1 Co at 2.06 to 2.11 Å"}, "lowest_mixture_of_other_formulas": [{"formula": "NH4HCO3", "space_group": "Pccn", "share_of_atoms": 0.645, "formation_energy_eV_per_atom": -0.981, "structure_is_from": "the Materials Project"}, {"formula": "CoCO3", "space_group": "R-3c", "share_of_atoms": 0.161, "formation_energy_eV_per_atom": -1.506, "structure_is_from": "the Materials Project"}, {"formula": "CO2", "space_group": "Pa-3", "share_of_atoms": 0.097, "formation_energy_eV_per_atom": -1.419, "structure_is_from": "the Materials Project"}, {"formula": "C", "share_of_atoms": 0.097}], "energy_above_that_mixture_meV_per_atom": 335}, "structure": {"cell": {"a": 6.603, "b": 7.619, "c": 11.274, "alpha": 93.2, "beta": 96.71, "gamma": 93.8}, "sites": [["N", "2i", 0.1322, 0.6916, 0.3446], ["N", "2i", 0.3348, 0.231, 0.5891], ["H", "2i", 0.1121, 0.4153, 0.9524], ["H", "2i", 0.1204, 0.6077, 0.6537], ["H", "2i", 0.1488, 0.5672, 0.8629], ["H", "2i", 0.212, 0.8915, 0.5445], ["H", "2i", 0.2252, 0.8817, 0.8289], ["H", "2i", 0.3307, 0.6423, 0.7346], ["H", "2i", 0.3423, 0.0494, 0.9026], ["H", "2i", 0.3711, 0.3723, 0.3832], ["H", "2i", 0.3602, 0.7768, 0.0991], ["H", "2i", 0.4464, 0.2652, 0.8168], ["Co", "1a", 0, 0, 0], ["Co", "1e", 0.5, 0.5, 0], ["C", "2i", 0.1901, 0.8785, 0.3527], ["C", "2i", 0.1994, 0.9688, 0.2444], ["C", "2i", 0.2269, 0.9632, 0.4652], ["C", "2i", 0.2698, 0.1526, 0.26], ["C", "2i", 0.2883, 0.2577, 0.1525], ["C", "2i", 0.2906, 0.1413, 0.4738], ["C", "2i", 0.3172, 0.2345, 0.3724], ["O", "2i", 0.0534, 0.6287, 0.4287], ["O", "2i", 0.1496, 0.8895, 0.142], ["O", "2i", 0.1503, 0.2325, 0.065], ["O", "2i", 0.1644, 0.6025, 0.2559], ["O", "2i", 0.1925, 0.6817, 0.7202], ["O", "2i", 0.1958, 0.5206, 0.9395], ["O", "2i", 0.2506, 0.9446, 0.9073], ["O", "2i", 0.2976, 0.1506, 0.6781], ["O", "2i", 0.4083, 0.3843, 0.5974], ["O", "2i", 0.4393, 0.3688, 0.1557], ["O", "2i", 0.5016, 0.7435, 0.0992]], "relaxed_in": "r²SCAN+U+rVV10 (U = 2.3 eV on Co)", "before_relaxation": {"source": "a measured one from the Crystallography Open Database", "space_group": "P-1", "cell": {"a": 6.819, "b": 7.737, "c": 11.367, "alpha": 92.66, "beta": 96.31, "gamma": 94.52}, "sites": [["N", "2i", 0.1259, 0.6953, 0.3431], ["N", "2i", 0.3428, 0.2244, 0.5853], ["H", "2i", 0.146, 0.414, 0.951], ["H", "2i", 0.148, 0.64, 0.665], ["H", "2i", 0.158, 0.544, 0.882], ["H", "2i", 0.2133, 0.9018, 0.5289], ["H", "2i", 0.23, 0.899, 0.845], ["H", "2i", 0.31, 0.661, 0.724], ["H", "2i", 0.316, 0.036, 0.899], ["H", "2i", 0.3624, 0.347, 0.3763], ["H", "2i", 0.38, 0.758, 0.097], ["H", "2i", 0.484, 0.269, 0.835], ["Co", "1a", 0, 0, 0], ["Co", "1e", 0.5, 0.5, 0], ["C", "2i", 0.1856, 0.8815, 0.3496], ["C", "2i", 0.1931, 0.9695, 0.2417], ["C", "2i", 0.2279, 0.9625, 0.4612], ["C", "2i", 0.2633, 0.1507, 0.257], ["C", "2i", 0.2809, 0.2564, 0.1498], ["C", "2i", 0.2928, 0.1374, 0.4691], ["C", "2i", 0.314, 0.2308, 0.3683], ["O", "2i", 0.0399, 0.6355, 0.4241], ["O", "2i", 0.1425, 0.8908, 0.1399], ["O", "2i", 0.1451, 0.2334, 0.0638], ["O", "2i", 0.1648, 0.6053, 0.2587], ["O", "2i", 0.205, 0.6926, 0.7146], ["O", "2i", 0.2062, 0.5052, 0.9326], ["O", "2i", 0.2442, 0.9513, 0.9037], ["O", "2i", 0.3113, 0.1429, 0.673], ["O", "2i", 0.4151, 0.3754, 0.5926], ["O", "2i", 0.4294, 0.364, 0.1512], ["O", "2i", 0.4854, 0.7373, 0.097]]}}, "measured": ["Measured at 200 K: a = 6.819 Å, b = 7.737 Å, c = 11.367 Å, α = 92.66°, β = 96.31° and γ = 94.52° (Smith and Wermuth, Acta Crystallographica E, 2011; COD 2228858). The relaxed volume is 5.5% smaller. In the measured cell, the relaxed fractional coordinates put every atom but H within 0.17 Å of its measured place, and every H within 0.32 Å. A measured place of H is often rough, above all where it was found with X-rays, which hardly see H and put it too near the atom that it is bonded to."], "notes_on_the_results": {"notes": ["DFT reaches this structure both by itself and after a learned potential has taken the relaxation's first steps. No distortion of lower symmetry was looked for, except any that an order of spins or orbitals brings, so the crystal may be unstable against one.", "The lowest orders that were compared lie within 1 meV per magnetic atom of each other, so in this method the crystal would order only below about 10 K, if at all, unless other pairs of spins couple more strongly.", "Its volume ends 5% smaller than in the measured structure from which it began. The calculation leaves out thermal and zero-point expansion.", "The strongest bonds, judged by their lengths, form chains and separate H₂O groups, and the shortest contact between those is H–O at 1.78 Å. That joins two of one kind of part, and not parts of different kinds. Between atoms other than H it is O–O at 2.71 Å.", "The magnetic order is undecided, since the lowest states are too close to rank with confidence.", "Occupations of the d shells' natural orbitals, out of 1 for each spin, with U = 2.3 eV on Co: Co1, majority 1.00 × 3, 0.99 × 2 and minority 1.00, 0.99, 0.12, 0.11, 0.03; Co2, majority 1.00 × 5 and minority 1.00, 0.99, 0.11, 0.10, 0.03.", "The electrons with a U may settle in several states, and this is the lowest that a search found in this cell.", "The band gap is direct, at a point near k = (0.38, −0.38, 0.22). Both edges of the gap belong to the minority spin. The valence bands are as high at the zone-boundary point k = (0, 0.5, −0.5), to within 0.01 eV. Here k is in the reciprocal axes of the conventional cell."]}, "run_times": {"relaxation_and_ground_state": ["The learned potential PET-OMat, first guess at the structure, which DFT may not use (62 atoms): 23 s on 4 vCPUs (AMD EPYC).", "r²SCAN+U+rVV10 single point, 25 runs: from 12 s (62 atoms, 12 k-points, light settings) to 55 s (124 atoms, 9 k-points, spin-polarised, light settings) on 16 vCPUs, summing to 11 min.", "r²SCAN+U+rVV10 search for the lowest filling of the orbitals, 3 runs (62 atoms, 6 k-points, spin-polarised, light settings): 51 s to 5.8 min each on 16 vCPUs (Intel Xeon), summing to 9.7 min.", "r²SCAN+U+rVV10 relaxation, 8 runs (spin-polarised): from 28 s (62 atoms, 12 k-points, 9 steps) to 4.3 min (124 atoms, 48 k-points, 2 steps) on 16 vCPUs, summing to 15 min.", "r²SCAN+U+rVV10 single point with band energies, 2 runs (62 atoms, 96 k-points, spin-polarised): 2.6 min (bands at 39 k-points) and 3.0 min (bands at 107 k-points) on 16 vCPUs (Intel Xeon).", "Together these used 11 vCPU-hours."]}}